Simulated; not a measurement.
{"formula": "Cs2PdClF3", "space_group": "Amm2", "property": "effective masses", "method": {"name": "r²SCAN without spin–orbit coupling or phonons, as the bare bands' conductivity masses, averaged over each edge's carriers at 300 K", "program": "The DFT code and BoltzTraP2 26.3.1"}, "notes": ["A carrier's mass is the harmonic mean over directions.", "The distance to the next band is the least at one k-point, among the states within 0.1 eV of the edge.", "Values are capped at 50 mₑ. A heavier mass is only rough, and the interpolation's noise can make it far too light.", "Coordinates of k are in the reciprocal axes of the conventional cell.", "The remaining notes are on the crystal's structure and ground state.", "In our tests on compounds of Rh, Ir, Pd, Pt or Au with oxygen or a halogen, the gap in r²SCAN was typically 30 to 50% narrower than HSE06's, which may itself be too wide."], "caution": "Some of these results are doubtful; see the notes after them.", "structure": {"cell": {"a": 4.106, "b": 10.323, "c": 8.639}, "sites": [["Cs", "4d", 0, 0.2178, 0], ["Pd", "2b", 0.5, 0, 0.2733], ["Cl", "2b", 0.5, 0, 0.5377], ["F", "2b", 0.5, 0, 0.0415], ["F", "4e", 0.5, 0.1912, 0.2667]], "relaxed_in": "r²SCAN", "starting_structure": "a calculated one from the Open Quantum Materials Database"}, "values": {"electron_mass_mₑ": 3.4, "electron_masses_by_direction_mₑ": {"along c": 1.8, "along b": 2.9, "along a": "over 50"}, "electron_density_of_states_mass_mₑ": 6.2, "effective_density_of_conduction_states_at_300_K_per_cm3": 3.9e+20, "conduction_bottom_at": "zone-boundary point k = (0.5, 1, 0)", "distance_to_the_next_conduction_band_eV": 2.94, "hole_mass_mₑ": 3.4, "hole_masses_by_direction_mₑ": {"along a": 1.2, "along c": "over 50", "along b": "over 50"}, "hole_density_of_states_mass_mₑ": 11, "effective_density_of_valence_states_at_300_K_per_cm3": 9.2e+20, "valence_top_at": "zone-boundary point k = (0.5, 0.5, 0.5)", "distance_to_the_next_valence_band_eV": 0.12}, "ground_state": {"method": "r²SCAN", "program": "dft", "energy_above_hull_meV_per_atom": 0, "magnetic_order": "none"}, "notes_on_the_results": {"notes": ["Electrons, whose edge lies at the zone-boundary point k = (0.5, 1, 0): 1.82 mₑ along c, 2.93 along b and 480 along a, with a harmonic mean of 3.36. Their density-of-states mass, with all bands and valleys, is 6.18 mₑ. At the edge's own wavevector, the next band lies 3.60 eV higher. Among the states within 0.1 eV of the edge, that vertical distance falls to about 2.94 eV.", "The valence band comes within 0.02 eV of its top at the zone-boundary point k = (0.5, 1, 0) too.", "Holes, whose edge lies at the zone-boundary point k = (0.5, 0.5, 0.5): 1.16 mₑ along a, 130 along c and 180 along b, with a harmonic mean of 3.43. Their band comes within 0.02 eV of that edge at the zone-boundary point k = (0.5, 1, 0), where the gap counts as direct. Their density-of-states mass, with all bands and valleys, is 11.1 mₑ. At the edge's own wavevector, the next band lies 0.27 eV lower. Among the states within 0.1 eV of the edge, that vertical distance falls to about 0.12 eV.", "The gap of these bands, 2.22 eV, is well under HSE06's with spin–orbit coupling, 3.83, so their edges may be other states than the real ones, or have other shapes."], "on_the_method": {"known_error": "We have no test on bands as narrow as its electrons' and holes', whose masses depend strongly on the functional, and whose real carriers often hop as small polarons."}}, "run_times": {"this_property": ["r²SCAN single point with band energies, 2 runs (7 atoms, 54 k-points): 6 s (bands at 1 k-point) and 18 s (bands at 60 k-points) on 4 vCPUs.", "r²SCAN single point with band energies, 4 runs (7 atoms, 54 k-points): from 9 s (bands at 249 k-points) to 16 s (bands at 320 k-points) on 16 vCPUs, summing to 49 s.", "BoltzTraP2, band interpolation and Boltzmann transport (7 atoms, 5 bands, 553 irreducible k-points): 7 s on 4 vCPUs (Intel Xeon).", "Together these used 15 vCPU-minutes."]}}